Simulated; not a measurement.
{"formula": "Na2CuFeO4", "space_group": "P2/m", "property": "electric field gradients and quadrupole couplings", "method": {"name": "r²SCAN+U (U = 3 eV on Cu and 2.5 eV on Fe)", "program": "dft", "known_error": "In our tests on 74 crystals, none a known magnet or with a U, 83 quadrupole couplings lay typically 10% from the measured ones, but small ones can be far off, and in four salts with nearly degenerate d orbitals Fe's Mössbauer splittings were mostly 1.6 to 3 times too large."}, "notes": ["The gradients are for atoms at rest. Vzz is the tensor's principal value of largest size. A coupling is the size of eQVzz/h, for the isotope's tabulated quadrupole moment Q (Stone, IAEA, INDC(NDS)-0833, 2021). A site's number counts its element's sites in the structure's order.", "The gradients are those of the magnetic state, whose order, uneven filling of the orbitals or slight distortion can give a site a gradient or an asymmetry that the structure's symmetry forbids. Where it makes a site's atoms differ, the largest is given. An NQR line leaves out the hyperfine field of that order, which would split it.", "The remaining notes are on the crystal's structure and ground state.", "In our tests on ten oxides and oxychlorides of divalent Cu, the gap in r²SCAN with a U missed measured ones by 0.4 eV on average, and was from 1.0 too narrow to 0.4 too wide.", "r²SCAN+U can choose the wrong magnetic order, or give one to a crystal that really has none.", "Where Cu is beyond divalent, the gap and the moments can be false: r²SCAN with a U gave both to LaCuO₃, whose films are paramagnetic metals (Wang et al., arXiv:2504.07369, 2025)."], "values": {"sites": {"Na1": {"Vzz_1e21_V_per_m2": -1.33, "asymmetry": 0.22, "isotope": "23Na", "quadrupole_coupling_size_MHz": 3.34, "highest_NQR_line_MHz": 1.68}, "Na2": {"Vzz_1e21_V_per_m2": -1.11, "asymmetry": 0.22, "isotope": "23Na", "quadrupole_coupling_size_MHz": 2.79, "highest_NQR_line_MHz": 1.41}, "Cu": {"Vzz_1e21_V_per_m2": -1.11, "asymmetry": 0.33, "Vzz_axis": "at 80° to its shortest bond (to O)", "isotope": "63Cu", "quadrupole_coupling_size_MHz": 5.92, "highest_NQR_line_MHz": 3.01}, "Fe": {"Vzz_1e21_V_per_m2": 2.38, "asymmetry": 0.02}, "O1": {"Vzz_1e21_V_per_m2": -4.74, "asymmetry": 0.28, "isotope": "17O", "quadrupole_coupling_size_MHz": 2.93, "highest_NQR_line_MHz": 0.867}, "O2": {"Vzz_1e21_V_per_m2": 4.55, "asymmetry": 0.28, "isotope": "17O", "quadrupole_coupling_size_MHz": 2.82, "highest_NQR_line_MHz": 0.833}}}, "structure": {"cell": {"a": 5.186, "b": 3.004, "c": 5.589, "beta": 108.19}, "sites": [["Na", "1a", 0, 0, 0], ["Na", "1e", 0.5, 0.5, 0], ["Cu", "1f", 0, 0.5, 0.5], ["Fe", "1g", 0.5, 0, 0.5], ["O", "2m", 0.2319, 0, 0.7016], ["O", "2n", 0.2646, 0.5, 0.2952]], "relaxed_in": "r²SCAN+U (U = 3 eV on Cu and 2.5 eV on Fe)", "starting_structure": "a calculated one, made by putting other elements into a structure from the Materials Project or the Crystallography Open Database and relaxing it with the learned potential PET-OMat"}, "ground_state": {"method": "r²SCAN+U", "program": "dft", "energy_above_hull_meV_per_atom": 27, "magnetic_order": "antiferromagnetic"}, "notes_on_the_results": {"notes": ["By Löwdin's projections, Cu's d orbitals hold 9.09 electrons, and dxy + dx²−y² − (dxz + dyz)/2 − dz² is −0.05, with z along the axis of Vzz. These counts move charge from anions to cations, so they compare only between sites with like neighbours, and to about 0.03 electron. A positive imbalance makes Vzz more positive, but uneven p orbitals, which aren't counted, often outweigh it."]}, "run_times": {"this_property": ["r²SCAN+U single point with electric field gradients (16 atoms, 240 k-points, spin-polarised): 23 s on 16 vCPUs (Intel Xeon).", "r²SCAN+U single point (16 atoms, 240 k-points, spin-polarised): 30 s on 16 vCPUs (Intel Xeon).", "Together these used 14 vCPU-minutes."]}}